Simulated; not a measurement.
{"fragment": "CH4", "formula": "CH4", "face": "Co(0001)", "about": "Part of a network of reactions for the thermal atomic layer deposition of Co on itself. The slab was cut from the crystal at rev-vdW-DF2's lattice (a = 2.478, c = 4.003 Å), and is 6.0 Å thick, with its lowest 50% of atoms held. It's a magnet in rev-vdW-DF2, with up to 1.7 μB on an atom, and the learned potentials that proposed its structures take no spin. In rev-vdW-DF2's tests of this slab with Cl, CO and an adatom, a finer k-mesh than the energies' moved an energy of adsorption by up to 0.02 eV (1.2%), a wider cell (where the site was the same) by 0.01 eV (0.7%), and more held layers by 0.02 eV (0.9%), where the percentages are of those energies' mean size. r²SCAN+rVV10 makes the clean slab a stronger magnet than rev-vdW-DF2 does (1.80 μB an atom against 1.67), and can stand apart on it: counted from CH₄ and H₂, it puts a C atom 0.67 eV higher, against at most 0.13 on the pure metals without spin.", "method": "Plane-wave PAW DFT. rev-vdW-DF2 made the structures and vibrations, from starts that learned potentials proposed, and r²SCAN+rVV10, optB88-vdW and RPBE are single points on those structures. optB88-vdW is close kin to rev-vdW-DF2, so their agreement shows little, and RPBE has no dispersion, so it binds large fragments too weakly. A star marks what is adsorbed. Each fragment is alone in its cell on a clean face, where a film that grows is crowded and rough. Energies are electronic, with no zero-point energy unless they say so. The slab is Co64, with its lowest 32 atoms held, in a cell of 0.85 nm² by 25 Å, with a dipole correction. Its k-mesh is 2×2 shifted for structures and 3×3 shifted for energies, which are extrapolated from a Gaussian smearing of 0.2 eV. Each energy had a search for lower electronic states. rev-vdW-DF2's also tested for a magnet, and the other methods have spin only where it found one. Free molecules and solids were relaxed in rev-vdW-DF2 too, in cells and meshes of their own, and each method has one cutoff for them and the slab. Atoms count as bonded within 1.22 times the sum of their covalent radii plus 0.1 Å, and hollows of different stacking aren't told apart. Wavenumbers are with the slab held still, so by the reduced mass the stretch of a bond to one of its atoms is too low, by up to about half where that atom is much the lighter.", "search": "The learned potential PET-MAD relaxed 32 starts, which were made by docking it at random sites. It then tried 16 changes to the lowest. Another learned potential relaxed 96 more starts. DFT relaxed 5 of the proposed structures.", "known_errors": ["Against 9 binding energies of H, O and small molecules on Ru, Rh and Ir, derived from measurements, the mean absolute error was 0.33 eV (29% of the mean size) in rev-vdW-DF2, 0.49 (43%) in r²SCAN+rVV10, 0.33 (29%) in optB88-vdW and 0.29 (25%) in RPBE. In rev-vdW-DF2, all of them were too strong. RPBE's error is mostly that of NH₃ and two alkanes, which it binds too weakly or not at all. In rev-vdW-DF2, 7 differences between them of over 0.2 eV (0.61 on average) were 25% off, and 100% had the right sign. So rev-vdW-DF2 missed our pass mark (0.2 eV and 25%, with differences under 50% off and 85% right in sign). Trends between faces are barely tested. No measured case had a halogen, a precursor or a large ligand, or was on Mo or a compound.", "A random 75 early fragments were searched again, about three times as hard and from another seed. In rev-vdW-DF2 that found a state over 0.1 eV lower (3% of a mean formation energy) in 6 of them, by at most 0.8 eV. The larger ones among them had had about 50 to 65 starts on PET-MAD, where later ones have 112."], "adsorption_energy_eV": {"reaction": "CH4(g) → CH4*", "rev-vdW-DF2": -0.13, "r²SCAN+rVV10": -0.16, "optB88-vdW": -0.17, "RPBE": 0.06, "range": "0.23 eV, 177% of their mean size (0.04 eV without RPBE)", "signs": "differ, but only by RPBE's"}, "desorption": {"about": "Whole, by detailed balance with an ideal gas, assuming that every collision sticks with no barrier, on 15 sites a nm². It may react sooner. The adsorbate's atoms vibrate harmonically on a rigid slab, with imaginary modes and those under 50 cm⁻¹ raised to that, which understates the entropy of what is loosely bound.", "°C": [200, 300, 400], "rev-vdW-DF2_zero_point_change_on_adsorbing_eV": 0.02, "free_energy_of_adsorption_at_10_Pa_eV": {"rev-vdW-DF2": [0.67, 0.82, 0.97], "r²SCAN+rVV10": [0.64, 0.79, 0.93], "optB88-vdW": [0.63, 0.78, 0.93]}, "log10_rate_constant_per_s": {"rev-vdW-DF2": [11.5, 11.5, 11.5], "r²SCAN+rVV10": [11.1, 11.2, 11.2], "optB88-vdW": [11.0, 11.1, 11.2], "range": [0.5, 0.4, 0.3]}, "unbound_at_this_structure_or_too_weakly_bound_for_a_rate_in": ["RPBE"]}, "in_rev-vdW-DF2": {"bonded": "no bond to the slab", "bonds_to_the_slab_Å": "none, and the nearest contact is 3.15 Å", "own_bonds_Å": {"C1–H2": 1.1, "C1–H3": 1.1, "C1–H4": 1.1, "C1–H5": 1.1}, "bader_charge_e": -0.02, "bader_charges_e": {"C1": -0.01, "H2": -0.01, "H3": -0.01, "H4": 0.01, "H5": -0.01}, "work_function_eV": {"clean": 5.21, "with_it": 5.1}, "moment_of_the_cell_μB": {"clean": 106.89, "with_it": 106.89}, "largest_move_of_a_slab_atom_Å": 0.01, "wavenumbers_cm-1": "14i 36 51 71 92 95 1277 1286 1287 1497 1498 2937 3034 3040 3051", "structure_Å": "C1 0.00 0.00 3.56; H2 -0.12 -1.03 3.21; H3 -0.80 0.63 3.14; H4 -0.06 0.02 4.66; H5 0.98 0.38 3.24"}, "run_times": ["a search for a fragment's poses with the learned potential PET-MAD (69 atoms): 88 s on 16 vCPUs (Intel Xeon).", "relaxations with a learned potential, and not DFT (69 atoms): 8 s on one shared H100.", "rev-vdW-DF2 relaxation of a slab, 6 runs (64 to 69 atoms): 82 to 1,047 s each on 16 vCPUs (AMD EPYC, Intel Xeon).", "rev-vdW-DF2 single point on a slab, with a search for lower electronic states, 3 runs (64 to 69 atoms): 125 to 431 s each on 16 vCPUs (AMD EPYC, Intel Xeon).", "r²SCAN+rVV10 single point on a slab, with a search for lower electronic states, 2 runs (64 to 69 atoms): 301 to 429 s each on 16 vCPUs (AMD EPYC).", "optB88-vdW single point on a slab, with a search for lower electronic states, 2 runs (64 to 69 atoms): 136 to 198 s each on 16 vCPUs (AMD EPYC).", "RPBE single point on a slab, with a search for lower electronic states, 2 runs (64 to 69 atoms): 103 to 161 s each on 16 vCPUs (AMD EPYC).", "rev-vdW-DF2 force constants of an adsorbate by finite differences in the DFT code (69 atoms): 704 s on 16 vCPUs (AMD EPYC)."]}